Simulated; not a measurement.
{"formula": "InGaS3", "space_group": "Cmc2_1", "property": "effective masses", "method": {"name": "r²SCAN+rVV10 without spin–orbit coupling or phonons, as the bare bands' conductivity masses, averaged over each edge's carriers at 300 K", "program": "The DFT code and BoltzTraP2 26.3.1", "known_error": "In our tests against HSE06 with spin–orbit coupling, r²SCAN's mean masses were 8% off for the electrons of 12 semiconductors and 13% off for the holes of nine, which were mostly too light."}, "notes": ["The layers lie in the ac plane.", "A carrier's mass is the harmonic mean over directions.", "The distance to the next band is the least at one k-point, among the states within 0.1 eV of the edge.", "Coordinates of k are in the reciprocal axes of the conventional cell.", "The remaining notes are on the crystal's structure and ground state.", "The gap in r²SCAN+rVV10 is typically 20 to 30% too narrow, by our tests."], "values": {"electron_mass_mₑ": 0.26, "electron_masses_by_direction_mₑ": {"along a": 0.24, "along c": 0.27, "along b": 0.28}, "electron_mass_within_layers_mₑ": 0.25, "electron_density_of_states_mass_mₑ": 0.25, "effective_density_of_conduction_states_at_300_K_per_cm3": 3.1e+18, "conduction_bottom_at": "Γ", "distance_to_the_next_conduction_band_eV": 0.52, "hole_mass_mₑ": 1.0, "hole_masses_by_direction_mₑ": {"along b": 0.58, "along a": 1.1, "along c": 2.6}, "hole_mass_within_layers_mₑ": 1.6, "hole_density_of_states_mass_mₑ": 3.7, "effective_density_of_valence_states_at_300_K_per_cm3": 1.8e+20, "valence_top_at": "near k = (0.17, 0.5, 0)", "distance_to_the_next_valence_band_eV": 0.02}, "structure": {"cell": {"a": 3.763, "b": 19.235, "c": 6.158}, "sites": [["In", "4a", 0, 0.1667, 0], ["Ga", "4a", 0, 0.3855, 0.0555], ["S", "4a", 0, 0.0646, 0.7064], ["S", "4a", 0, 0.2797, 0.2403], ["S", "4a", 0, 0.3969, 0.6948]], "relaxed_in": "r²SCAN+rVV10", "starting_structure": "a calculated one from the Materials Project"}, "ground_state": {"method": "r²SCAN+rVV10", "program": "dft", "energy_above_hull_meV_per_atom": 0, "magnetic_order": "none"}, "run_times": {"this_property": ["r²SCAN+rVV10 single point with band energies, 2 runs (10 atoms, 40 k-points): 11 s (bands at 1 k-point) and 22 s (bands at 62 k-points) on 4 vCPUs (AMD EPYC).", "r²SCAN+rVV10 single point with band energies, 5 runs (10 atoms, 40 k-points): from 14 s (bands at 253 k-points) to 24 s (bands at 279 k-points) on 16 vCPUs, summing to 85 s.", "BoltzTraP2, band interpolation and Boltzmann transport (10 atoms, 7 bands, 808 irreducible k-points): 36 s on 4 vCPUs (Intel Xeon).", "Together these used 27 vCPU-minutes."]}}